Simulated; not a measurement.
{"formula": "CuNiFe4O8", "space_group": "C2/m", "property": "magnetic ground state among collinear orders", "method": {"name": "r²SCAN+U (U = 2.4 eV on Ni and 2.5 eV on Fe)", "program": "dft", "known_error": "On oxides and halides with a U in our tests, it told rightly whether a magnet has a net moment or is an antiferromagnet in 158 of 184, missed measured ordered moments by 0.3 μB on average, and gave an order to 10 of 11 that really have none. Its competing phases and elements may have used one too. Put on one zero, their energies agreed within 0.13 meV per atom in nine of ten, but about one magnetic run in fifty ended in another state."}, "notes": ["The moments are spins alone, and a site's is that within a sphere whose radius is about 0.4 of its atom's shortest bond.", "A label such as Fe1 counts that element's sites, in the structure's order.", "r²SCAN binds monovalent Cu in oxides too weakly against divalent Cu and the metal, by about 0.1 eV for each Cu atom in our test against measurement. So it makes Cu₂O unstable against CuO and Cu, though the real one is stable."], "caution": "Some of these results are doubtful; see the notes after them.", "values": {"magnetic_order": "ferrimagnetic", "kind_of_order_is_decided_in_this_method": true, "net_moment_μB_per_formula_unit": 3.0, "magnetisation_T": 0.24, "site_moments_μB": {"Cu": 0.62, "Ni": 1.65, "Fe1": 3.95, "Fe2": -3.71, "O1": 0.1, "O2": 0.05, "O3": 0.06}, "list_of_orders": [{"order": "the ground state's order (spins opposed in none of the Cu–Ni pairs at 2.93 Å, none of the Fe1–Ni pairs at 2.99 Å and all of the Cu–Fe2 pairs at 3.44 Å)", "energy_meV_per_magnetic_atom": -187}, {"order": "spins opposed in all of the Cu–Ni pairs at 2.93 Å, none of the Fe1–Ni pairs at 2.99 Å and none of the Cu–Fe2 pairs at 3.44 Å", "energy_meV_per_magnetic_atom": -162}, {"order": "spins opposed in all of the Cu–Ni pairs at 2.93 Å, all of the Fe1–Ni pairs at 2.99 Å and all of the Cu–Fe2 pairs at 3.44 Å", "energy_meV_per_magnetic_atom": -153}, {"order": "Cu and Ni opposed to Fe (spins opposed in none of the Cu–Ni pairs at 2.93 Å, all of the Fe1–Ni pairs at 2.99 Å and all of the Cu–Fe2 pairs at 3.44 Å)", "energy_meV_per_magnetic_atom": -53}, {"order": "Cu and Fe opposed to Ni (spins opposed in all of the Cu–Ni pairs at 2.93 Å, all of the Fe1–Ni pairs at 2.99 Å and none of the Cu–Fe2 pairs at 3.44 Å) (0.8 μB on Cu)", "energy_meV_per_magnetic_atom": -25}, {"order": "Cu opposed to Ni and Fe (spins opposed in all of the Cu–Ni pairs at 2.93 Å, none of the Fe1–Ni pairs at 2.99 Å and all of the Cu–Fe2 pairs at 3.44 Å)", "energy_meV_per_magnetic_atom": -24}, {"order": "parallel spins (0.8 μB on Cu)", "energy_meV_per_magnetic_atom": 0}]}, "structure": {"cell": {"a": 10.383, "b": 5.872, "c": 5.84, "beta": 124.52}, "sites": [["Cu", "2a", 0, 0, 0], ["Ni", "2c", 0, 0, 0.5], ["Fe", "4e", 0.25, 0.25, 0], ["Fe", "4i", 0.3843, 0, 0.6388], ["O", "4i", 0.2452, 0, 0.7548], ["O", "4i", 0.2695, 0, 0.2504], ["O", "8j", 0.0119, 0.2356, 0.7718]], "relaxed_in": "r²SCAN+U (U = 2.4 eV on Ni and 2.5 eV on Fe)", "starting_structure": "a calculated one from the Materials Project"}, "ground_state": {"method": "r²SCAN+U", "program": "dft", "energy_above_hull_meV_per_atom": 20}, "notes_on_the_results": {"notes": ["By their coarse meshes of k-points, the list's energies can be several meV off.", "Spins are parallel out to 2.98 Å, and opposed in all of the Cu–Fe2 pairs at 3.41 Å and in all of the Fe2–Ni pairs at 3.44 Å.", "This is the lowest state found from 33 collinear starts. The list's distances and energies, per Cu or Ni or Fe atom, are from rougher runs with fewer k-points, on the structure relaxed from parallel spins. With the two compared states relaxed and with the full k-points, this state lies 196 meV per Cu or Ni or Fe atom below parallel spins. The list leaves out further states, from −134 up.", "The crystal has moments on Cu, which has no U, and in our tests on such compounds the gap in r²SCAN+U was typically a third of HSE06's."]}}